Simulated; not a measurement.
{"formula": "CdZnS2", "space_group": "P-4m2", "property": "point defect", "of": {"defect": "Zn vacancy"}, "method": {"name": "HSE06 supercell at one k-point, with the atoms held where r²SCAN left them after a search in PBEsol, and corrected for its size", "program": "VASP 6.6.1, with our DFT code for the band gap and the permittivities, and pydefect 0.10.1 for the correction", "known_error": "This sort of defect wasn't checked systematically, but donors' levels deeper than 0.1 eV were 0.3 eV from measured ones on average, and anion vacancies' 0.5 eV; it binds localised holes less deeply than our study in r²SCAN, by up to 2 eV in the widest gaps."}, "notes": ["Charges from +4 to −2 were calculated, in a supercell of 48 atoms whose images lie 10.5 Å apart. There, at one mean-value k-point, away from Γ, VASP relaxed 41 defect structures with PBEsol, and then, with r²SCAN, the best at each charge that the defect held. A relaxation stops, often at its first step in the second functional, once it is predicted to gain under 4 meV more in the first or 8 meV in the second, and that gain is counted. One that runs out of steps may have up to 50 meV left. The size correction (after Kumagai and Oba) uses a static permittivity of 8.8 to 9.1 by axis.", "At a charge of 0 or above, the vacancy's holes can bond the anions around it in many ways. So further starting structures brought those anions together, or moved one towards the empty site. The most promising new structures, if any, were also relaxed in r²SCAN, and count where it finds them clearly lower. A still lower one isn't ruled out.", "Only the nearest neighbours are listed, so longer bonds may be left out.", "The remaining notes are on the crystal's structure and ground state.", "The gap in r²SCAN is typically 20 to 30% too narrow, by our tests."], "caution": "Some of these results are doubtful; see the notes after them.", "values": {"host_band_gap_eV": 2.54, "stable_charges": [2, 0, -2], "further_charges_may_be_stable": true, "transition_levels": [{"charges": "+2/0", "above_valence_band_eV": 0.64, "below_conduction_band_eV": 1.9}, {"charges": "0/-2", "above_valence_band_eV": 1.07, "below_conduction_band_eV": 1.47}]}, "structure": {"cell": {"a": 3.955, "c": 5.705}, "sites": [["Cd", "1a", 0, 0, 0], ["Zn", "1c", 0.5, 0.5, 0.5], ["S", "2g", 0, 0.5, 0.276]], "relaxed_in": "r²SCAN", "starting_structure": "a calculated one from the Materials Project"}, "ground_state": {"method": "r²SCAN", "program": "our DFT code", "energy_above_hull_meV_per_atom": 20, "magnetic_order": "none"}, "notes_on_the_results": {"notes": ["VASP then ran HSE06 on seven of the defect's structures and on the perfect cell, with the atoms held. Those are the states that were stable in r²SCAN or might become so, and the hybrid hasn't tested any other charge. The valence-band top is the perfect cell's highest level, moved by r²SCAN's step from its k-point to the true top, and the gap of 2.5 eV is HSE06's by our DFT code.", "A hybrid can put a charge's structures and spins in another order than r²SCAN does, and tends to favour bonds between anions. So any other one that r²SCAN had relaxed was to be repeated too, if by r²SCAN's differences of energy it would come within 0.2 eV of being stable in HSE06, within 0.5 eV at a charge that HSE06 hadn't yet run, or within 0.8 eV where it has more such bonds than r²SCAN's choice. That added one run, at a charge of +2, but that changes none of the stable states. One further state at a charge of +1 was left out, since r²SCAN holds its carriers only loosely. It may be stable all the same.", "As the Fermi level rises through the gap, the defect's charge goes from +2 to 0, then −2. (+2/0) lies 0.64 eV above the valence-band top and 1.90 eV below the conduction-band bottom. It takes more than one electron at once, and there the charge +1 lies at most 0.64 eV higher (which is what a free hole adds to the charge of 0), so the size of any negative U isn't known. (0/−2) lies 1.07 eV above the valence-band top and 1.47 eV below the conduction-band bottom. It takes more than one electron at once (negative U), and there the charge −1 lies 0.23 eV higher.", "Counting from the valence-band top, the study from r²SCAN's energies, in the same gap, has (+2/0) at 0.53 eV; (0/−1) unsettled at 0.74 eV; (−1/−2) at 1.16 eV. That study's energy at a charge of −1 isn't plain r²SCAN's, whose self-interaction tends to spread a carrier. The trapped hole's energy is taken from its orbital, as calculated in the same structure without that carrier.", "At a charge of −2, its 4 nearest S (at first 2.35 Å away) move by under 0.05 Å on average. At a charge of 0, its 4 nearest S (at first 2.35 Å away) move by up to 0.6 Å inwards, and two S have formed a bond of 2.09 Å. At a charge of +2, one S atom nearby moves 2.3 Å, into the empty site, and then has 2 S at 2.09 Å.", "With self-interaction taken out, the study in r²SCAN traps a hole 1.16 eV from the valence-band top, at a charge of −1. Methods can differ by half an eV or more on such a carrier, even on one structure.", "HSE06 often makes so wide a gap too narrow, by a few tenths of an eV or, in the widest, by over 2 eV, so levels may lie further from one edge or both than is given, and one just inside the true gap may be missed.", "The remaining notes are on the crystal's structure and ground state.", "Another structure of this formula, one built by analogy in space group I-42d, lies 12 meV per atom below the crystal."]}, "run_times": {"this_property": ["Our DFT code, r²SCAN single point (4 atoms, 96 k-points): 6 s on 4 vCPUs (AMD EPYC).", "Our DFT code, HSE06 single point (4 atoms, 108 k-points): 12 s on 16 vCPUs (AMD EPYC).", "Our DFT code, r²SCAN single point with band energies (4 atoms, 216 k-points, bands at 4 k-points): 8 s on 4 vCPUs (AMD EPYC).", "Our DFT code, r²SCAN DFPT Γ-point phonons, permittivity and Born charges with their ground state (4 atoms, 150 k-points, further k-points of its own for the field's response): 46 s on 4 vCPUs (AMD EPYC).", "pydefect, finite-size charge corrections, 52 runs: 2 to 4 s each on 4 vCPUs, summing to 2.1 min.", "Its runs, timed or not, include those on the perfect crystal, and the semilocal search for the defect's structures."]}}